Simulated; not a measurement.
{"formula": "Cu3VTe4", "space_group": "P-43m", "property": "point defect", "of": {"defect": "I on Te's site"}, "method": {"name": "HSE06 supercell at one k-point, with the atoms held where r²SCAN+rVV10 left them after a search in PBEsol, and corrected for its size", "program": "VASP 6.6.1, with our DFT code for the band gap and the permittivities, and pydefect 0.10.1 for the correction", "known_error": "Twenty donors' levels were 0.13 eV from measured ones on average, but the eight deeper than 0.1 eV were 0.3 off and the worst 1.2."}, "notes": ["Charges from +1 to −1 were calculated, in a supercell of 48 atoms whose images lie 10.1 Å apart. There, at one mean-value k-point, away from Γ, VASP relaxed ten defect structures with PBEsol, and then, with r²SCAN+rVV10, the best at each charge that the defect held. A relaxation stops, often at its first step in the second functional, once it is predicted to gain under 4 meV more in the first or 8 meV in the second, and that gain is counted. One that runs out of steps may have up to 50 meV left. The size correction (after Kumagai and Oba) uses a static permittivity of 11.4.", "The remaining notes are on the crystal's structure and ground state.", "r²SCAN+rVV10 puts Cu's and Ag's filled d levels too high, so such a compound's gap is typically 0.6 to 1.1 eV too narrow, and can close."], "caution": "Some of these results are doubtful; see the notes after them.", "structure": {"cell": {"a": 5.846}, "sites": [["Cu", "3c", 0, 0.5, 0.5], ["V", "1b", 0.5, 0.5, 0.5], ["Te", "4e", 0.2467, 0.2467, 0.2467]], "relaxed_in": "r²SCAN+rVV10", "starting_structure": "a calculated one from the Materials Project"}, "values": {"host_band_gap_eV": 1.1, "stable_charges": [0], "further_charges_may_be_stable": true, "transition_levels": []}, "ground_state": {"method": "r²SCAN+rVV10", "program": "our DFT code", "energy_above_hull_meV_per_atom": 0, "magnetic_order": "none"}, "notes_on_the_results": {"notes": ["VASP then ran HSE06 on three of the defect's structures and on the perfect cell, with the atoms held. Those are the states that were stable in r²SCAN or might become so, and the hybrid hasn't tested any other charge. The valence-band top is the perfect cell's highest level, moved by r²SCAN's step from its k-point to the true top, and the gap of 1.1 eV is HSE06's by our DFT code. These values leave out spin–orbit coupling, which narrows the ground state's gap by 0.09 eV.", "The defect is neutral at every Fermi level, with no level found in the gap. No positive state was found to be stable in the gap (though the crossing (+1/0) lies only 0.06 eV inside the valence band). No negative state was found to be stable in the gap.", "Counting from the valence-band top, the study from r²SCAN+rVV10's energies, in the same gap, has (+1/0) at 0.40 eV.", "At a charge of 0, with one unpaired electron and 60% of the atoms' spin on one V, it has 3 Cu at 2.65 to 2.70 Å and 1 V at 2.69 Å, where Te had 3 Cu at 2.54 Å and 1 V at 2.56 Å.", "At a charge of −1 the extra electrons spread widely from each of the search's usual starting structures that settled in PBEsol, whose conduction band lies too low. So four distorted starting structures were relaxed again at a k-point where that band lies 0.11 eV higher. None gave a settled structure with those electrons localised in the gap. A DX centre isn't ruled out.", "In our runs such a defect very seldom keeps an odd electron at every Fermi level, so another stable charge and its level may well have been missed. Only the nearest neighbours are listed, so longer bonds may be left out."]}, "run_times": {"this_property": ["Our DFT code, r²SCAN single point, 2 runs (8 atoms): 5 s (54 k-points) and 9 s (256 k-points) on 4 vCPUs (Intel Xeon).", "Our DFT code, r²SCAN single point with band energies (8 atoms, 108 k-points, bands at 51 k-points): 8 s on 16 vCPUs (Intel Xeon).", "Our DFT code, r²SCAN single point with band energies, 2 runs (8 atoms): 7 s (108 k-points, bands at 44 k-points) and 7 s (5×5×5 k-mesh, bands at 4 k-points) on 4 vCPUs.", "Our DFT code, HSE06 single point with band energies (8 atoms, 5×5×5 k-mesh, bands at 4 k-points): 96 s on 16 vCPUs (AMD EPYC).", "Our DFT code, HSE06 single point (8 atoms, 5×5×5 k-mesh): 23 s on 16 vCPUs (AMD EPYC).", "Our DFT code, r²SCAN DFPT Γ-point phonons, permittivity and Born charges with their ground state (8 atoms, 108 k-points, further k-points of its own for the field's response): 1.8 min on 4 vCPUs (Intel Xeon 6975P-C).", "pydefect, finite-size charge corrections, 15 runs: 2 to 3 s each on 4 vCPUs, summing to 35 s.", "Its runs, timed or not, include those on the perfect crystal, and the semilocal search for the defect's structures."]}}